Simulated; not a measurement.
{"formula": "Fe5Pd6Au", "space_group": "Immm", "property": "plasma frequency and Fermi velocity", "method": {"name": "r²SCAN", "program": "The DFT code and BoltzTraP2 26.3.1", "known_error": "In our tests on 28 metals, its plasma frequencies missed the measured ones by 13% in the median and were mostly too high, most of all in the magnets Fe and FeSn, at 1.7 and 2.6 times the measured."}, "notes": ["BoltzTraP2 interpolated the bands from 1319 irreducible k-points. The sums over the Fermi surface are at 300 K, without spin–orbit coupling. The plasma frequency is Drude's, unscreened. All electrons are taken to have one mean free path λ, which isn't calculated. Correlations that make electrons heavier are left out.", "These are the figures of the magnetic order that is given, and can change much with that order.", "The remaining notes are on the crystal's structure and ground state.", "r²SCAN puts the magnetic metals Cr, Fe and Co too low in energy beside many of their compounds, so one that has been made can seem unstable, most of all where that element is among its competing phases.", "r²SCAN can give a metal moments that are too large, or that the real one lacks, and can choose the wrong order."], "structure": {"cell": {"a": 3.863, "b": 7.525, "c": 11.703}, "sites": [["Fe", "2a", 0, 0, 0], ["Fe", "4i", 0, 0, 0.3293], ["Fe", "4j", 0.5, 0, 0.1731], ["Pd", "4h", 0, 0.2679, 0.5], ["Pd", "8l", 0, 0.243, 0.1684], ["Au", "2d", 0.5, 0, 0.5]], "relaxed_in": "r²SCAN", "starting_structure": "a calculated one from the Alexandria database"}, "values": {"plasma_frequency_eV": 5.38, "rms_fermi_velocity_1e5_m_per_s": 5.44, "resistivity_times_mean_free_path_1e-16_ohm_m2": 13.2, "lowest_plasma_frequency_eV": 5.25, "highest_plasma_frequency_eV": 5.59, "resistivity_times_mean_free_path_along_best_axis_1e-16_ohm_m2": 11.1, "resistivity_times_mean_free_path_along_worst_axis_1e-16_ohm_m2": 14.7, "spin_polarisation_of_current_percent": 77}, "ground_state": {"method": "r²SCAN", "program": "dft", "energy_above_hull_meV_per_atom": 17, "magnetic_order": "ferromagnetic"}, "notes_on_the_results": {"notes": ["The plasma frequency is 5.59 eV along b, 5.30 along a and 5.25 along c, with a root mean square of 5.38.", "The resistivity times λ is 11.1 × 10⁻¹⁶ Ω m² along a, 14.6 along b and 14.7 along c, with a harmonic mean of 13.2.", "The mean plasma frequency is 5.07 eV for the majority spin and 1.81 eV for the minority spin, which add in squares. In these sums the two spins have 0.12 and 0.41 states per eV and atom, with root-mean-square velocities of 10.8 and 2.08 × 10⁵ m/s. With one relaxation time, the current's spin polarisation is 77%, in favour of the majority spin."]}, "run_times": {"this_property": ["r²SCAN single point with band energies, 15 runs (12 atoms, 540 k-points, spin-polarised): from 28 s (bands at 160 k-points) to 61 s (bands at 262 k-points) on 16 vCPUs, summing to 9.4 min.", "BoltzTraP2, band interpolation and Boltzmann transport, 4 runs (12 atoms, 15 bands): from 32 s (524 irreducible k-points) to 43 s (1,319 irreducible k-points) on 4 vCPUs, summing to 2.4 min.", "Together these used 2.7 vCPU-hours."]}}